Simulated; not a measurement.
{"formula": "YAgSi", "space_group": "P-62m", "property": "surface energy and work function", "of": {"face": "(0 0 0 1)", "terminations": ["Ag3Si2, with Y3Si at 2.10 Å beneath it as cut", "Y3Si, with Ag3Si2 at 2.09 Å beneath it as cut"]}, "method": {"name": "r²SCAN on a slab", "program": "dft", "known_error": "In our r²SCAN tests, work functions were 0.2 eV too low on average and up to 0.7 (37 faces of 16 crystals), and five elements' mean surface energies within 21% of measurement; compounds' are untested."}, "notes": ["The surface stress is rough: in our test on one face of a metal, it went from 0.8 to 1.9 N/m with the mesh and the thickness.", "The cut breaks 21.0 Y–Ag (3.14 to 3.31 Å), 14.0 Y–Si (2.98 Å) and 7.0 Ag–Si (2.74 Å) bonds per nm², for the two new faces together.", "The slab's two sides differ, so its energy and stress are their means, and any pair of numbers is in the order of the terminations.", "The slab is bare and stoichiometric. A learned potential (PET-OMat) chose its cut and starting positions, from which r²SCAN relaxed it, with its middle held. A reconstruction may have been missed, and no other thickness was tried."], "values": {"mean_surface_energy_J_per_m2": 1.75, "work_function_eV": [4.8, 3.68], "mean_tensile_surface_stress_averaged_over_directions_N_per_m": 1.1, "outer_atoms_move_out_from_slab_middle_A": [{"Ag": -0.13, "Si": -0.06}, {"Y": -0.05, "Si": 0.08}]}, "structure": {"cell": {"a": 7.041, "c": 4.191}, "sites": [["Y", "3f", 0.4173, 0, 0], ["Ag", "3g", 0.7503, 0, 0.5], ["Si", "1a", 0, 0, 0], ["Si", "2d", "1/3", "2/3", 0.5]], "relaxed_in": "r²SCAN", "starting_structure": "a calculated one from the Materials Project", "slab": {"atoms": 27, "thickness_A": 12.6, "surface_cell": {"a": 7.04, "b": 7.04, "gamma": 120.0}}}, "ground_state": {"method": "r²SCAN", "program": "dft", "energy_above_hull_meV_per_atom": 0, "magnetic_order": "none"}, "run_times": {"this_property": ["The learned potential PET-OMat, first guess at the structure, which DFT may not use (9 atoms): 9 s on 4 vCPUs (AMD EPYC).", "The learned potential PET-OMat, screening and relaxations of candidate slabs, 3 runs (at most 112 atoms): from 22 s (1 face) to 3.6 min (11 faces) on 16 vCPUs (AMD EPYC), summing to 4.7 min.", "r²SCAN relaxation in a fixed cell, 5 runs (cell with vacuum): from 33 s (27 atoms, 36 k-points, 5 steps) to 3.0 min (54 atoms, 30 k-points, 5 steps) on 16 vCPUs (AMD EPYC), summing to 8.3 min.", "r²SCAN single point, 6 runs: from 25 s (27 atoms, 64 k-points, cell with vacuum) to 3.5 min (54 atoms, 56 k-points, cell with vacuum) on 16 vCPUs (AMD EPYC), summing to 9.3 min.", "r²SCAN single point, 3 runs (9 atoms): from 23 s (1,024 k-points) to 1.9 min (1,225 k-points) on 4 vCPUs (AMD EPYC), summing to 3.5 min.", "Together these used 6.2 vCPU-hours.", "These runs were for 5 cuts of its faces together."]}}